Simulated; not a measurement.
{"property": "core-level binding energies and their shifts (XPS)", "surface": "W(110), with half a layer of O in threefold hollows (2×1)", "species": "What this step leaves on the surface.", "step": "Dissociative adsorption, on W(110), with half a layer of O in threefold hollows (2×1): HfCl₄ dissociates at its bond to Cl", "equation": "HfCl₄ → HfCl₃* + Cl*", "notation": "A star marks what is bound to the surface.", "molecules": ["HfCl₄, hafnium tetrachloride"], "structure_from": "r²SCAN+rVV10 in our DFT code relaxed it, after a search with a learned potential. In that functional the step's energy is -2.55 eV, where a negative one is downhill. That doesn't show that the step occurs, and the product may have lower forms.", "series": ["Core levels after a step on several surfaces: HfCl₄ dissociates at its bond to Cl, changing the surface", "Core levels after a step on W(110), with half a layer of O in threefold hollows (2×1): MCl₄ dissociates at its bond to Cl, changing the central atom M", "Core levels after a step on W(110), with half a layer of O in threefold hollows (2×1): HfL₄ dissociates at its bond to L, changing the ligand L"], "slab": "The slab was cut from the bulk crystal, with 4 atomic layers. The lowest 2 are held at the bulk's places. Here its cell has 64 W, 8 O, Hf and 4 Cl in all, on 1.13 nm², which makes 0.88 of the added species per nm².", "definition": "A binding energy is the energy that takes one electron out of that atom's core shell, with the other electrons relaxed and the nuclei held, as in the main line of an X-ray photoelectron spectrum (XPS). It counts from the Fermi level. For a shift from a gas, the clean face's work function is added. A shift is this line less the other, so that a positive one is a higher binding energy. Its initial-state part is the change in the depth of the shell's Kohn–Sham level without a hole, and its final-state part is the rest, which is negative where the hole is better screened. Satellites, multiplets and vibrations are left out.", "method": "Plane-wave PAW DFT in VASP 6.6.1, in r²SCAN, RPBE and PBEsol, all on that one structure, with a cutoff of 450 eV, real-space projectors, Gaussian smearing of 0.15 eV, a Γ-centred 3×3 mesh, and the Coulomb kernel cut off across the vacuum. The PAW files are W_sv_GW, O, Hf_sv_GW and Cl_GW. Each energy is the difference of two self-consistent total energies, with and without the hole (ΔSCF). The hole is spherical and has no spin, and the rest of the core is frozen. The runs have no spin. The electron goes to the Fermi level. Our own classical correction, for a charge and its mirror image with the calculated dipole, takes out the repulsion of the hole's periodic images. Charges are Bader's, from critic2, and count the hole's own. They're only a rough guide to a shift, since a hole makes its atom's basin swell, and the border between two atoms of one element moves easily. So a species' gain of Bader electrons overstates what the hole draws from the slab, most of all where its atom is bonded to the surface. A bond here is a distance within about 0.4 Å of the sum of two covalent radii.", "scale": "The calculation gives only differences, so each functional is made to match one measured line of each element, which no shift depends on: Hf 4f7/2 at 14.2 eV from the Fermi level in hafnium (as given by the X-Ray Data Booklet); Cl 2p3/2 at 207.39 eV in HCl gas (as given by Beach, 1985); W 4f7/2 at 31.4 eV from the Fermi level in tungsten (as given by the X-Ray Data Booklet); O 1s at 539.9 eV in H2O gas (as given by Ozaki et al., 2016).", "known_errors": "Our lab check was on faces of metals, clean and with atoms or small molecules. r²SCAN missed 19 measured shifts of the substrate's own top atoms by 0.07 eV on average, or 20% of their mean size (RPBE by 0.06 eV and PBEsol by 0.06 eV), and by 0.1 at most, and had the right sign in 15 of the 15 of 0.2 eV or more. It missed 34 binding energies by 0.20 eV on average, or 0.05% (RPBE by 0.26 eV and PBEsol by 0.27 eV), and by 0.7 at most. In a change of those from one species or surface to another it missed by 0.29 eV, or 23% of the changes' mean size. That met our own marks. It had no case like this one, with such a species on this sort of substrate, so these values' errors may be larger. A transition metal's own line in a compound is less sure: r²SCAN missed 6 measured shifts of Ti, Cr, Fe and Co between gases by 0.45 eV on average, or 18% (HSE06 by 0.30 eV). The scale of Hf is set in a metallic crystal, and carries over to other materials less well. On such scales r²SCAN's binding energies of gases were off from measurements by -0.1 to +0.1 eV for Sn, -1.2 to -0.3 eV for Ti, -1.1 to -0.3 eV for Cr, +0.3 to +0.4 eV for Fe and +0.2 to +0.9 eV for Co (at most 0.3%), and no other element was tested. A distance between such a line and another element's has that error too, and shifts between like compounds should be surer. On the molecules by which we chose the PAW files, r²SCAN's shifts differed on average from those of all-electron PySCF, whose whole core relaxes, by 0.04 eV for Hf (2%; 3 molecules; 0.25 eV in the final-state part alone), 0.09 eV for Cl (3%; 7 molecules; 0.03 eV in the final-state part alone), 0.07 eV for W (1%; 4 molecules; 0.03 eV in the final-state part alone) and 0.03 eV for O (2%; 8 molecules; 0.05 eV in the final-state part alone). In tests on Al, Cu or Ru, a line moved by 0.02 eV on average and 0.07 at most with the holes twice as far apart, at the same coverage (6 holes, in PBEsol); by 0.01 eV on average and 0.02 at most with a finer k-mesh (6 holes, in PBEsol); by 0.04 eV on average and 0.14 at most with a cutoff of 600 eV and exact projectors (6 holes, in r²SCAN). At the top of a tall species the holes' distance moved one by 0.11 eV. No thicker slab of a metal was tested. No shift of a surface species from a free molecule was checked against measurements, and such a one also has the error of the face's vacuum level. The lines are for this coverage, and include the field of the species in the other cells. In three PBEsol tests outside metals, a quarter of the coverage moved a line by 0.14 to 0.37 eV, or 14 to 27% of the species' change to the vacuum level. A line also depends on its structure: bonds 0.02 Å shorter moved one molecule's Hf 4f by 0.22 eV.", "not_calculated": "The lines of 1 further sort of atom in or beside the species.", "substrate": {"about": "Its own lines are of a hole in a supercell of 64 atoms of the bulk crystal, at the slab's calculated lattice. The scales' crystals have lattices of their own, so even a pure metal's line can differ a little from the one that sets its scale.", "binding_energy_eV": {"W 4f7/2": {"r²SCAN": 31.39, "RPBE": 31.39, "PBEsol": 31.39}}, "clean_face's_work_function_eV": {"r²SCAN": 5.08, "RPBE": 4.87, "PBEsol": 5.15}, "work_function_with_the_species_in_r²SCAN_eV": 5.12}, "lines": [{"line": "Hf 4f7/2", "atom": "Hf1", "which_is": "Hf in Cl3Hf, bonded to 3 Cl, and to 2 O and W of the surface", "atoms_like_it_with_itself": 1, "bond_lengths_ang": {"Cl": [2.33, 2.44, 2.57], "surface O": [1.97, 2.06], "surface W": [3.26]}, "height_over_the_clean_face's_outermost_heavy_atom_ang": 1.4, "binding_energy_eV": {"r²SCAN": 16.39, "RPBE": 16.2, "PBEsol": 16.08}, "shifts": [{"from": "free HfCl4's Hf bonded to 4 Cl", "eV": {"r²SCAN": -2.79, "RPBE": -2.84, "PBEsol": -2.66}, "initial-state_part_in_r²SCAN_eV": -0.2, "final-state_part_in_r²SCAN_eV": -2.59}], "in_r²SCAN": {"bader_charge_without_and_with_the_hole_e": [2.33, 2.17], "species'_gain_of_bader_electrons_with_the_hole": 1.01, "correction_for_the_hole's_images_already_included_eV": 0.0}}, {"line": "Cl 2p3/2", "atom": "Cl2", "which_is": "Cl, bonded to 3 W of the surface", "atoms_like_it_with_itself": 1, "bond_lengths_ang": {"surface W": [2.48, 2.61, 2.65]}, "height_over_the_clean_face's_outermost_heavy_atom_ang": 0.8, "binding_energy_eV": {"r²SCAN": 199.18, "RPBE": 199.25, "PBEsol": 199.28}, "shifts": [{"from": "free HfCl4's Cl bonded to Hf", "eV": {"r²SCAN": -1.86, "RPBE": -1.91, "PBEsol": -1.71}, "initial-state_part_in_r²SCAN_eV": 1.03, "final-state_part_in_r²SCAN_eV": -2.89}], "in_r²SCAN": {"bader_charge_without_and_with_the_hole_e": [-0.55, -0.04], "species'_gain_of_bader_electrons_with_the_hole": 0.53, "correction_for_the_hole's_images_already_included_eV": -0.01}}, {"line": "Cl 2p3/2", "atom": "Cl3", "which_is": "Cl in Cl3Hf, bonded to Hf, and to 2 W of the surface", "atoms_like_it_with_itself": 1, "bond_lengths_ang": {"Hf": [2.57], "surface W": [2.63, 2.97]}, "height_over_the_clean_face's_outermost_heavy_atom_ang": 1.3, "binding_energy_eV": {"r²SCAN": 198.96, "RPBE": 198.98, "PBEsol": 199.0}, "shifts": [{"from": "free HfCl4's Cl bonded to Hf", "eV": {"r²SCAN": -2.09, "RPBE": -2.17, "PBEsol": -1.99}, "initial-state_part_in_r²SCAN_eV": 0.53, "final-state_part_in_r²SCAN_eV": -2.62}], "in_r²SCAN": {"bader_charge_without_and_with_the_hole_e": [-0.63, -0.04], "species'_gain_of_bader_electrons_with_the_hole": 0.54, "correction_for_the_hole's_images_already_included_eV": -0.01}}, {"line": "Cl 2p3/2", "atom": "Cl4", "which_is": "Cl in Cl3Hf, bonded to Hf, and to W of the surface", "atoms_like_it_with_itself": 1, "bond_lengths_ang": {"Hf": [2.44], "surface W": [2.59]}, "height_over_the_clean_face's_outermost_heavy_atom_ang": 1.4, "binding_energy_eV": {"r²SCAN": 199.26, "RPBE": 199.29, "PBEsol": 199.3}, "shifts": [{"from": "free HfCl4's Cl bonded to Hf", "eV": {"r²SCAN": -1.79, "RPBE": -1.87, "PBEsol": -1.7}, "initial-state_part_in_r²SCAN_eV": 0.68, "final-state_part_in_r²SCAN_eV": -2.47}], "in_r²SCAN": {"bader_charge_without_and_with_the_hole_e": [-0.62, -0.03], "species'_gain_of_bader_electrons_with_the_hole": 0.53, "correction_for_the_hole's_images_already_included_eV": -0.02}}, {"line": "Cl 2p3/2", "atom": "Cl5", "which_is": "Cl in Cl3Hf, bonded to Hf", "atoms_like_it_with_itself": 1, "bond_lengths_ang": {"Hf": [2.33]}, "height_over_the_clean_face's_outermost_heavy_atom_ang": 3.6, "binding_energy_eV": {"r²SCAN": 199.07, "RPBE": 199.11, "PBEsol": 199.07}, "shifts": [{"from": "free HfCl4's Cl bonded to Hf", "eV": {"r²SCAN": -1.97, "RPBE": -2.04, "PBEsol": -1.92}, "initial-state_part_in_r²SCAN_eV": -0.24, "final-state_part_in_r²SCAN_eV": -1.73}], "in_r²SCAN": {"bader_charge_without_and_with_the_hole_e": [-0.61, 0.02], "species'_gain_of_bader_electrons_with_the_hole": 0.68, "correction_for_the_hole's_images_already_included_eV": -0.16}}, {"line": "W 4f7/2", "atom": "W6", "which_is": "surface W bonded to 10 W, and to Cl and Hf of the species", "atoms_like_it_with_itself": 1, "bond_lengths_ang": {"W": "2.56 to 3.31", "species Cl": [2.59], "species Hf": [3.26]}, "height_over_the_clean_face's_outermost_heavy_atom_ang": -1.1, "binding_energy_eV": {"r²SCAN": 31.26, "RPBE": 31.26, "PBEsol": 31.27}, "shifts": [{"from": "the substrate's own line", "eV": {"r²SCAN": -0.13, "RPBE": -0.13, "PBEsol": -0.12}, "initial-state_part_in_r²SCAN_eV": 0.04, "final-state_part_in_r²SCAN_eV": -0.17}], "in_r²SCAN": {"bader_charge_without_and_with_the_hole_e": [0.17, -0.39], "correction_for_the_hole's_images_already_included_eV": 0.0}}, {"line": "O 1s", "atom": "O7", "which_is": "surface O bonded to 2 W, and to Hf of the species", "atoms_like_it_with_itself": 1, "bond_lengths_ang": {"W": [2.07, 2.16], "species Hf": [1.97]}, "height_over_the_clean_face's_outermost_heavy_atom_ang": 0.5, "binding_energy_eV": {"r²SCAN": 530.71, "RPBE": 530.75, "PBEsol": 530.95}, "in_r²SCAN": {"bader_charge_without_and_with_the_hole_e": [-1.2, -0.79], "correction_for_the_hole's_images_already_included_eV": -0.01}}, {"line": "W 4f7/2", "atom": "W8", "which_is": "surface W bonded to O and 10 W, and to Cl of the species", "atoms_like_it_with_itself": 3, "bond_lengths_ang": {"O": [2.07], "W": "2.64 to 3.24", "species Cl": [2.65]}, "height_over_the_clean_face's_outermost_heavy_atom_ang": -1.2, "binding_energy_eV": {"r²SCAN": 31.6, "RPBE": 31.58, "PBEsol": 31.58}, "shifts": [{"from": "the substrate's own line", "eV": {"r²SCAN": 0.21, "RPBE": 0.19, "PBEsol": 0.19}, "initial-state_part_in_r²SCAN_eV": 0.39, "final-state_part_in_r²SCAN_eV": -0.18}], "in_r²SCAN": {"bader_charge_without_and_with_the_hole_e": [0.5, -0.05], "range_of_the_like_atoms'_initial-state_shifts_from_this_one_eV": [-0.1, 0.05], "correction_for_the_hole's_images_already_included_eV": 0.0}}, {"line": "W 4f7/2", "atom": "W9", "which_is": "surface W bonded to 2 O and 10 W, and to Cl of the species", "atoms_like_it_with_itself": 2, "bond_lengths_ang": {"O": [2.03, 2.09], "W": "2.63 to 3.21", "species Cl": [2.97]}, "height_over_the_clean_face's_outermost_heavy_atom_ang": -1.1, "binding_energy_eV": {"r²SCAN": 31.8, "RPBE": 31.77, "PBEsol": 31.76}, "shifts": [{"from": "the substrate's own line", "eV": {"r²SCAN": 0.41, "RPBE": 0.37, "PBEsol": 0.37}, "initial-state_part_in_r²SCAN_eV": 0.5, "final-state_part_in_r²SCAN_eV": -0.09}], "in_r²SCAN": {"bader_charge_without_and_with_the_hole_e": [0.69, 0.15], "range_of_the_like_atoms'_initial-state_shifts_from_this_one_eV": [0.0, 0.18], "correction_for_the_hole's_images_already_included_eV": 0.0}}], "agreement_of_the_functionals": {"shifts_whose_sign_they_agree_on": 8, "shifts_whose_sign_they_disagree_on": 0, "their_mean_span": "0.11 eV, or 8% of the shifts' mean size"}, "clean_face's_top_atoms'_binding_energies_in_r²SCAN_eV": ["O bonded to 3 W, 0.0 Å deep: 530.49", "W bonded to 2 O and 10 W, 1.1 Å deep: 31.77", "W bonded to O and 10 W, 1.2 Å deep: 31.50", "W bonded to 14 W, 3.4 Å deep: 31.40"], "structure": {"about": "In Å, with z along the outward normal. The atoms with lines are numbered, and the rest of the species and the slab's nearest atoms follow.", "cell_ang": [[10.951, 0.0, 0.0], [-3.65, 10.325, 0.0], [0.0, 0.0, 22.0]], "atoms": ["Hf1 0.00 0.00 0.00", "Cl2 1.89 4.19 -0.60", "Cl3 -2.43 0.83 -0.13", "Cl4 -0.85 -2.29 -0.01", "Cl5 0.58 0.65 2.16", "W6 -0.69 -1.89 -2.57", "O7 1.59 -0.67 -0.95", "W8 2.10 5.93 -2.58", "W9 -4.11 0.63 -2.58", "O -5.50 1.55 -1.44", "O 0.11 1.62 -1.26", "W 2.27 -1.86 -2.50", "O 3.62 6.74 -1.43", "O -4.66 -1.06 -1.47", "W 1.38 0.69 -2.61", "W 3.11 3.30 -2.57", "W -3.25 -1.98 -2.61", "W 0.42 3.28 -2.56", "W -1.47 0.67 -2.58", "W -0.53 5.86 -2.58", "W -1.41 -3.19 -4.82", "W 1.20 8.47 -2.64", "W -5.05 -0.62 -4.80", "W 1.32 4.56 -4.81", "W 3.15 7.13 -4.80", "W 0.32 -4.43 -2.63", "W -5.00 3.22 -2.59", "W -3.23 1.96 -4.83", "W 0.41 -0.60 -4.75", "O -6.34 4.14 -1.42", "W -6.95 0.80 -2.65", "W 4.99 5.76 -2.59", "O -1.94 6.78 -1.41"]}, "run_times": ["the ground state of a slab in VASP, in PBEsol and then RPBE and then r²SCAN (77 atoms): 5,644 s on 16 vCPUs (AMD EPYC).", "a core hole of a slab in VASP, in PBEsol and then RPBE and then r²SCAN, 9 runs (77 atoms): 4,812 to 11,708 s each on 16 vCPUs (AMD EPYC, Intel Xeon)."]}